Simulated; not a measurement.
{"material": "amorphous Ti₀.₈La₀.₂O₁.₉ on 4H-SiC", "family": "amorphous insulators on GaN and silicon carbide", "design": {"channel": "4H-SiC", "host": "Ti", "guest": "La", "share": 0.2, "nitrogen": 0}, "what": "one periodic stack of amorphous Ti₀.₈La₀.₂O₁.₉ and 4H-SiC(0001), with two interfaces", "formula": "La6Ti24C120H24O69Si120", "method": "Quenched from the melt with the learned potential PET-MAD, and partly relaxed in r²SCAN with the channel's inner planes held. The barriers use this stack's line-up, HSE06 edges for the channel, and dielectric-dependent PBE0 edges for the vibrating glass. The channel is two mirrored halves, whose backs are capped with hydrogen and face each other across a gap.", "check_against_measurements": {"summary": "Barriers for holes were compared with 18 photoemission values from three groups, mostly of simple oxides on GaN. A change of insulator within one group's values was 0.63 eV off, against 1.03 eV for predicting no change, but among the metal oxides alone it was hardly better than predicting no change. Barriers for electrons failed the same check (1.6 eV off, no better than no change), and oxynitrides, the interface's own dipole and the other properties are unchecked.", "properties": {"barrier for holes": {"bar": "missed, with an error in a change of 0.63 eV, where 0.5 was allowed and predicting no change gives 1.03", "least_change_taken_as_resolved": "0.65 eV"}}, "failed": {"barrier for electrons": "an error in a change of 1.63 eV, against a bar of 0.50 and 1.60 for predicting no change"}}, "known_limit": "Against 12 measured cases on GaN and SiC, ten of this method's conduction edges were within about 0.8 eV, as often high as low. MgO's was about 3 eV too low, and that of an oxide of Al and Ti 1.5 eV too high. So a change in the barrier for electrons between insulators was no better than predicting none.", "caveats": ["By our own rule, a cell is partly crystallised if its cations' strongest Bragg peak is over half a perfect crystal's. Glassy ones have 0.15 to 0.4 of it, and some lie between.", "The hybrid's gaps of these glasses can miss those of real films by about 2 eV either way. Silica's is 9.9 eV against a measured 8.9 (Afanas'ev and Stesmans, 2000), and MgO's barriers on GaN are 2.3 eV for holes and 0.1 for electrons, against a measured 1.2 and 2.8 (Supardan and colleagues, 2019)."], "quench_ps": 13.8, "partly_crystallised": false, "strongest_bragg_peak_of_the_cations": 0.325, "barriers_ev": {"electrons": 0.001, "holes": 1.69}, "r2scan_gap_at_one_k_point_ev": 1.994, "largest_force_left_ev_angstrom": 0.074, "structure_from_learned_potential": {"lattice_angstrom": [[9.228, 5.328, 0.0], [-9.228, 5.328, 0.0], [0.0, 0.0, 42.819]], "sites_fractional": [["Si", 0.9998, 0.5039, 0.64], ["Si", 0.1728, 0.8375, 0.6407], ["Si", 0.0012, 0.0021, 0.6393], ["Si", 0.1699, 0.334, 0.6395], ["Si", 0.3317, 0.663, 0.6406], ["Si", 0.3331, 0.1656, 0.6395], ["Si", 0.502, 0.5028, 0.6394], ["Si", 0.6712, 0.8341, 0.6405], ["Si", 0.502, 0.0048, 0.6407], ["Si", 0.6707, 0.3344, 0.6404], ["Si", 0.8316, 0.6643, 0.6401], ["Si", 0.8329, 0.1654, 0.6398], ["C", 0.1681, 0.6686, 0.6257], ["C", 0.3363, 0.0018, 0.6246], ["C", 0.1678, 0.1671, 0.6246], ["C", 0.3346, 0.4997, 0.6246], ["C", 0.5015, 0.8345, 0.6276], ["C", 0.502, 0.334, 0.6265], ["C", 0.6684, 0.6681, 0.6248], ["C", 0.8343, 0.0005, 0.6248], ["C", 0.6682, 0.1677, 0.6251], ["C", 0.8333, 0.5007, 0.6246], ["C", 0.0013, 0.8331, 0.6269], ["C", 0.0012, 0.3349, 0.6266], ["Si", 0.1669, 0.6671, 0.5815], ["Si", 0.3339, 0.0002, 0.581], ["Si", 0.1669, 0.1668, 0.5809], ["Si", 0.3335, 0.4999, 0.581], ["Si", 0.5002, 0.8336, 0.5821], ["Si", 0.5004, 0.3334, 0.5816], ["Si", 0.667, 0.667, 0.5811], ["Si", 0.8332, 0.9999, 0.581], ["Si", 0.6667, 0.1668, 0.5812], ["Si", 0.8331, 0.5001, 0.581], ["Si", 0.0002, 0.833, 0.5818], ["Si", 0.0001, 0.3337, 0.5817], ["C", 0.1667, 0.5, 0.5666], ["C", 0.3333, 0.8333, 0.5666], ["C", 0.1667, 1.0, 0.5666], ["C", 0.3333, 0.3333, 0.5666], ["C", 0.5, 0.6667, 0.5666], ["C", 0.5, 0.1667, 0.5666], ["C", 0.6667, 0.5, 0.5666], ["C", 0.8333, 0.8333, 0.5666], ["C", 0.6667, 1.0, 0.5666], ["C", 0.8333, 0.3333, 0.5666], ["C", 0.0, 0.6667, 0.5666], ["C", 0.0, 0.1667, 0.5666], ["Si", 0.1667, 0.5, 0.5224], ["Si", 0.3333, 0.8333, 0.5224], ["Si", 0.1667, 1.0, 0.5224], ["Si", 0.3333, 0.3333, 0.5224], ["Si", 0.5, 0.6667, 0.5224], ["Si", 0.5, 0.1667, 0.5224], ["Si", 0.6667, 0.5, 0.5224], ["Si", 0.8333, 0.8333, 0.5224], ["Si", 0.6667, 1.0, 0.5224], ["Si", 0.8333, 0.3333, 0.5224], ["Si", 0.0, 0.6667, 0.5224], ["Si", 0.0, 0.1667, 0.5224], ["C", 0.1667, 0.6667, 0.5077], ["C", 0.3333, 0.0, 0.5077], ["C", 0.1667, 0.1667, 0.5077], ["C", 0.3333, 0.5, 0.5077], ["C", 0.5, 0.8333, 0.5077], ["C", 0.5, 0.3333, 0.5077], ["C", 0.6667, 0.6667, 0.5077], ["C", 0.8333, 0.0, 0.5077], ["C", 0.6667, 0.1667, 0.5077], ["C", 0.8333, 0.5, 0.5077], ["C", 0.0, 0.8333, 0.5077], ["C", 0.0, 0.3333, 0.5077], ["Si", 0.1667, 0.6667, 0.4636], ["Si", 0.3333, 0.0, 0.4636], ["Si", 0.1667, 0.1667, 0.4636], ["Si", 0.3333, 0.5, 0.4636], ["Si", 0.5, 0.8333, 0.4636], ["Si", 0.5, 0.3333, 0.4636], ["Si", 0.6667, 0.6667, 0.4636], ["Si", 0.8333, 0.0, 0.4636], ["Si", 0.6667, 0.1667, 0.4636], ["Si", 0.8333, 0.5, 0.4636], ["Si", 0.0, 0.8333, 0.4636], ["Si", 0.0, 0.3333, 0.4636], ["C", 1.0, 0.5, 0.449], ["C", 0.1667, 0.8333, 0.449], ["C", 0.0, 0.0, 0.449], ["C", 0.1667, 0.3333, 0.449], ["C", 0.3333, 0.6667, 0.449], ["C", 0.3333, 0.1667, 0.449], ["C", 0.5, 0.5, 0.449], ["C", 0.6667, 0.8333, 0.449], ["C", 0.5, 1.0, 0.449], ["C", 0.6667, 0.3333, 0.449], ["C", 0.8333, 0.6667, 0.449], ["C", 0.8333, 0.1667, 0.449], ["Si", 1.0, 0.5, 0.4048], ["Si", 0.1667, 0.8333, 0.4048], ["Si", 0.0, 0.0, 0.4048], ["Si", 0.1667, 0.3333, 0.4048], ["Si", 0.3333, 0.6667, 0.4048], ["Si", 0.3333, 0.1667, 0.4048], ["Si", 0.5, 0.5, 0.4048], ["Si", 0.6667, 0.8333, 0.4048], ["Si", 0.5, 1.0, 0.4048], ["Si", 0.6667, 0.3333, 0.4048], ["Si", 0.8333, 0.6667, 0.4048], ["Si", 0.8333, 0.1667, 0.4048], ["C", 0.1667, 0.6667, 0.3901], ["C", 0.3333, 0.0, 0.3901], ["C", 0.1667, 0.1667, 0.3901], ["C", 0.3333, 0.5, 0.3901], ["C", 0.5, 0.8333, 0.3901], ["C", 0.5, 0.3333, 0.3901], ["C", 0.6667, 0.6667, 0.3901], ["C", 0.8333, 0.0, 0.3901], ["C", 0.6667, 0.1667, 0.3901], ["C", 0.8333, 0.5, 0.3901], ["C", 0.0, 0.8333, 0.3901], ["C", 0.0, 0.3333, 0.3901], ["H", 0.1667, 0.6667, 0.3651], ["H", 0.3333, 0.0, 0.3651], ["H", 0.1667, 0.1667, 0.3651], ["H", 0.3333, 0.5, 0.3651], ["H", 0.5, 0.8333, 0.3651], ["H", 0.5, 0.3333, 0.3651], ["H", 0.6667, 0.6667, 0.3651], ["H", 0.8333, 0.0, 0.3651], ["H", 0.6667, 0.1667, 0.3651], ["H", 0.8333, 0.5, 0.3651], ["H", 0.0, 0.8333, 0.3651], ["H", 0.0, 0.3333, 0.3651], ["Si", 0.9974, 0.503, 0.0015], ["Si", 0.1669, 0.8354, 0.9994], ["Si", 0.9998, 0.0043, 0.0006], ["Si", 0.1621, 0.3356, 0.9993], ["Si", 0.3285, 0.6674, 0.9978], ["Si", 0.3317, 0.1707, 0.9992], ["Si", 0.5022, 0.5082, 0.999], ["Si", 0.6717, 0.8386, 0.9996], ["Si", 0.499, 0.0046, 0.9994], ["Si", 0.6657, 0.3357, 0.9998], ["Si", 0.8312, 0.6689, 0.0007], ["Si", 0.8333, 0.1689, 0.0006], ["C", 0.1656, 0.6689, 0.0148], ["C", 0.3321, 0.0027, 0.0143], ["C", 0.1654, 0.1709, 0.0145], ["C", 0.3317, 0.502, 0.0132], ["C", 0.4994, 0.8348, 0.0123], ["C", 0.4999, 0.3385, 0.0136], ["C", 0.6668, 0.671, 0.0151], ["C", 0.8337, 0.0038, 0.0153], ["C", 0.6665, 0.1691, 0.0146], ["C", 0.8312, 0.5025, 0.0151], ["C", 0.9999, 0.8361, 0.0139], ["C", 0.9981, 0.3361, 0.0151], ["Si", 0.1669, 0.6673, 0.0588], ["Si", 0.3331, 0.0004, 0.0585], ["Si", 0.1666, 0.1677, 0.0586], ["Si", 0.333, 0.5003, 0.0581], ["Si", 0.4997, 0.8333, 0.0578], ["Si", 0.5, 0.3344, 0.0582], ["Si", 0.6665, 0.6672, 0.0589], ["Si", 0.8333, 0.0006, 0.0591], ["Si", 0.6665, 0.167, 0.0587], ["Si", 0.8327, 0.5003, 0.0591], ["Si", 0.0002, 0.8338, 0.0586], ["Si", 0.9998, 0.3336, 0.059], ["C", 0.1667, 0.5, 0.0734], ["C", 0.3333, 0.8333, 0.0734], ["C", 0.1667, 1.0, 0.0734], ["C", 0.3333, 0.3333, 0.0734], ["C", 0.5, 0.6667, 0.0734], ["C", 0.5, 0.1667, 0.0734], ["C", 0.6667, 0.5, 0.0734], ["C", 0.8333, 0.8333, 0.0734], ["C", 0.6667, 1.0, 0.0734], ["C", 0.8333, 0.3333, 0.0734], ["C", 0.0, 0.6667, 0.0734], ["C", 0.0, 0.1667, 0.0734], ["Si", 0.1667, 0.5, 0.1176], ["Si", 0.3333, 0.8333, 0.1176], ["Si", 0.1667, 1.0, 0.1176], ["Si", 0.3333, 0.3333, 0.1176], ["Si", 0.5, 0.6667, 0.1176], ["Si", 0.5, 0.1667, 0.1176], ["Si", 0.6667, 0.5, 0.1176], ["Si", 0.8333, 0.8333, 0.1176], ["Si", 0.6667, 1.0, 0.1176], ["Si", 0.8333, 0.3333, 0.1176], ["Si", 0.0, 0.6667, 0.1176], ["Si", 0.0, 0.1667, 0.1176], ["C", 0.1667, 0.6667, 0.1323], ["C", 0.3333, 0.0, 0.1323], ["C", 0.1667, 0.1667, 0.1323], ["C", 0.3333, 0.5, 0.1323], ["C", 0.5, 0.8333, 0.1323], ["C", 0.5, 0.3333, 0.1323], ["C", 0.6667, 0.6667, 0.1323], ["C", 0.8333, 0.0, 0.1323], ["C", 0.6667, 0.1667, 0.1323], ["C", 0.8333, 0.5, 0.1323], ["C", 0.0, 0.8333, 0.1323], ["C", 0.0, 0.3333, 0.1323], ["Si", 0.1667, 0.6667, 0.1764], ["Si", 0.3333, 0.0, 0.1764], ["Si", 0.1667, 0.1667, 0.1764], ["Si", 0.3333, 0.5, 0.1764], ["Si", 0.5, 0.8333, 0.1764], ["Si", 0.5, 0.3333, 0.1764], ["Si", 0.6667, 0.6667, 0.1764], ["Si", 0.8333, 0.0, 0.1764], ["Si", 0.6667, 0.1667, 0.1764], ["Si", 0.8333, 0.5, 0.1764], ["Si", 0.0, 0.8333, 0.1764], ["Si", 0.0, 0.3333, 0.1764], ["C", 1.0, 0.5, 0.191], ["C", 0.1667, 0.8333, 0.191], ["C", 0.0, 0.0, 0.191], ["C", 0.1667, 0.3333, 0.191], ["C", 0.3333, 0.6667, 0.191], ["C", 0.3333, 0.1667, 0.191], ["C", 0.5, 0.5, 0.191], ["C", 0.6667, 0.8333, 0.191], ["C", 0.5, 1.0, 0.191], ["C", 0.6667, 0.3333, 0.191], ["C", 0.8333, 0.6667, 0.191], ["C", 0.8333, 0.1667, 0.191], ["Si", 1.0, 0.5, 0.2352], ["Si", 0.1667, 0.8333, 0.2352], ["Si", 0.0, 0.0, 0.2352], ["Si", 0.1667, 0.3333, 0.2352], ["Si", 0.3333, 0.6667, 0.2352], ["Si", 0.3333, 0.1667, 0.2352], ["Si", 0.5, 0.5, 0.2352], ["Si", 0.6667, 0.8333, 0.2352], ["Si", 0.5, 1.0, 0.2352], ["Si", 0.6667, 0.3333, 0.2352], ["Si", 0.8333, 0.6667, 0.2352], ["Si", 0.8333, 0.1667, 0.2352], ["C", 0.1667, 0.6667, 0.2499], ["C", 0.3333, 0.0, 0.2499], ["C", 0.1667, 0.1667, 0.2499], ["C", 0.3333, 0.5, 0.2499], ["C", 0.5, 0.8333, 0.2499], ["C", 0.5, 0.3333, 0.2499], ["C", 0.6667, 0.6667, 0.2499], ["C", 0.8333, 0.0, 0.2499], ["C", 0.6667, 0.1667, 0.2499], ["C", 0.8333, 0.5, 0.2499], ["C", 0.0, 0.8333, 0.2499], ["C", 0.0, 0.3333, 0.2499], ["H", 0.1667, 0.6667, 0.2749], ["H", 0.3333, 0.0, 0.2749], ["H", 0.1667, 0.1667, 0.2749], ["H", 0.3333, 0.5, 0.2749], ["H", 0.5, 0.8333, 0.2749], ["H", 0.5, 0.3333, 0.2749], ["H", 0.6667, 0.6667, 0.2749], ["H", 0.8333, 0.0, 0.2749], ["H", 0.6667, 0.1667, 0.2749], ["H", 0.8333, 0.5, 0.2749], ["H", 0.0, 0.8333, 0.2749], ["H", 0.0, 0.3333, 0.2749], ["Ti", 0.2743, 0.3777, 0.8244], ["O", 0.6347, 0.356, 0.8515], ["Ti", 0.5456, 0.138, 0.7785], ["O", 0.3235, 0.172, 0.9619], ["O", 0.8125, 0.6452, 0.6787], ["O", 0.6889, 0.5474, 0.9114], ["Ti", 0.6405, 0.879, 0.8856], ["O", 0.8036, 0.9523, 0.7956], ["O", 0.3114, 0.1948, 0.8397], ["O", 0.1558, 0.702, 0.7866], ["O", 0.3017, 0.8567, 0.7364], ["O", 0.9839, 0.6483, 0.7356], ["O", 0.958, 0.2051, 0.9074], ["O", 0.7292, 0.1811, 0.8097], ["O", 0.1694, 0.8281, 0.9609], ["Ti", 0.8403, 0.0051, 0.7095], ["O", 0.6823, 0.0192, 0.9134], ["O", 0.8242, 0.6281, 0.7874], ["O", 0.2707, 0.5384, 0.8129], ["O", 0.6899, 0.3349, 0.6785], ["Ti", 0.3043, 0.5026, 0.7078], ["O", 0.2732, 0.7995, 0.9025], ["O", 0.8204, 0.3514, 0.7288], ["O", 0.9952, 0.0091, 0.9623], ["O", 0.433, 0.4033, 0.7869], ["Ti", 0.8277, 0.8138, 0.7765], ["O", 0.3625, 0.1061, 0.7862], ["La", 0.2647, 0.0336, 0.9192], ["O", 0.6535, 0.3414, 0.7801], ["O", 0.22, 0.0513, 0.7309], ["La", 0.1975, 0.6771, 0.8495], ["O", 0.5291, 0.6958, 0.9068], ["O", 0.0214, 0.9905, 0.8399], ["O", 0.6789, 0.5284, 0.7307], ["O", 0.8172, 0.6584, 0.9622], ["O", 0.4187, 0.4658, 0.8551], ["Ti", 0.4621, 0.3222, 0.8643], ["O", 0.5044, 0.0285, 0.6793], ["Ti", 0.6879, 0.1819, 0.7084], ["O", 0.6283, 0.6841, 0.7806], ["O", 0.7021, 0.8462, 0.9615], ["O", 0.8055, 0.8322, 0.7328], ["O", 0.0026, 0.019, 0.6774], ["O", 0.4899, 0.6419, 0.726], ["O", 0.1821, 0.331, 0.6779], ["O", 0.2204, 0.8963, 0.8389], ["O", 0.8171, 0.1474, 0.678], ["O", 0.9868, 0.6418, 0.9131], ["Ti", 0.0025, 0.1082, 0.8666], ["O", 0.7185, 0.0497, 0.7298], ["O", 0.2, 0.8594, 0.6785], ["Ti", 0.9926, 0.349, 0.9346], ["O", 0.113, 0.2926, 0.8513], ["O", 0.051, 0.8993, 0.7817], ["Ti", 0.8576, 0.5179, 0.7058], ["O", 0.3162, 0.6368, 0.6779], ["Ti", 0.1711, 0.6849, 0.9328], ["Ti", 0.6471, 0.6577, 0.7061], ["O", 0.131, 0.497, 0.9107], ["La", 0.9294, 0.4608, 0.7823], ["O", 0.5034, 0.0241, 0.9614], ["La", 0.803, 0.2993, 0.8616], ["Ti", 0.3031, 0.2362, 0.7665], ["La", 0.3334, 0.454, 0.9191], ["O", 0.5445, 0.86, 0.8482], ["Ti", 0.6824, 0.9928, 0.8171], ["O", 0.821, 0.3466, 0.9166], ["O", 0.5089, 0.521, 0.6774], ["Ti", 0.1813, 0.0144, 0.8194], ["O", 0.8404, 0.1693, 0.9616], ["O", 0.6938, 0.8332, 0.6789], ["O", 0.3745, 0.2799, 0.9025], ["O", 0.9898, 0.5028, 0.9627], ["O", 0.3179, 0.1511, 0.6777], ["O", 0.0076, 0.1301, 0.728], ["Ti", 0.8872, 0.0235, 0.9312], ["O", 0.3025, 0.3257, 0.7281], ["Ti", 0.637, 0.5089, 0.774], ["Ti", 0.1662, 0.1625, 0.7047], ["O", 0.2108, 0.5246, 0.738], ["Ti", 0.6698, 0.6881, 0.9326], ["Ti", 0.127, 0.8035, 0.7577], ["Ti", 0.3355, 0.9925, 0.7063], ["O", 0.3061, 0.6595, 0.9599], ["O", 0.5241, 0.1351, 0.7345], ["O", 0.526, 0.9527, 0.7886], ["O", 0.5147, 0.5391, 0.9607], ["O", 0.1429, 0.3401, 0.9607], ["O", 0.8039, 0.0467, 0.8572], ["La", 0.3958, 0.7037, 0.7705], ["O", 0.6743, 0.3355, 0.9615], ["O", 0.9756, 0.4932, 0.8345], ["O", 0.7942, 0.8547, 0.9056], ["Ti", 0.8237, 0.5211, 0.9325], ["O", 0.5303, 0.1504, 0.903], ["Ti", 0.6368, 0.1607, 0.9338], ["O", 0.0536, 0.0499, 0.9032], ["O", 0.1668, 0.2176, 0.7914], ["O", 0.9859, 0.516, 0.6778]]}, "structure_after_r2scan": {"lattice_angstrom": [[9.228, 5.328, 0.0], [-9.228, 5.328, 0.0], [0.0, 0.0, 42.819]], "sites_fractional": [["Si", 0.9997, 0.5013, 0.6399], ["Si", 0.1719, 0.8351, 0.6408], ["Si", 0.0009, 0.0005, 0.6394], ["Si", 0.1699, 0.3323, 0.6395], ["Si", 0.3317, 0.6614, 0.6408], ["Si", 0.3325, 0.1633, 0.6396], ["Si", 0.5014, 0.5005, 0.6394], ["Si", 0.6712, 0.8313, 0.6406], ["Si", 0.501, 0.0019, 0.6404], ["Si", 0.6703, 0.3317, 0.6403], ["Si", 0.8311, 0.6615, 0.6402], ["Si", 0.8322, 0.1621, 0.6398], ["C", 0.1679, 0.6667, 0.6259], ["C", 0.3355, 0.9996, 0.6247], ["C", 0.1675, 0.1656, 0.6247], ["C", 0.3344, 0.4983, 0.6246], ["C", 0.5015, 0.8325, 0.6277], ["C", 0.5016, 0.332, 0.6266], ["C", 0.6681, 0.6657, 0.6249], ["C", 0.834, 0.9981, 0.6249], ["C", 0.6678, 0.1652, 0.6252], ["C", 0.8333, 0.4985, 0.6247], ["C", 0.0007, 0.8313, 0.6271], ["C", 0.0008, 0.3325, 0.6268], ["Si", 0.1668, 0.6668, 0.5816], ["Si", 0.3337, 0.9998, 0.5811], ["Si", 0.1668, 0.1665, 0.581], ["Si", 0.3334, 0.4996, 0.5811], ["Si", 0.5003, 0.8332, 0.5821], ["Si", 0.5003, 0.333, 0.5817], ["Si", 0.667, 0.6666, 0.5811], ["Si", 0.8331, 0.9994, 0.5811], ["Si", 0.6666, 0.1663, 0.5812], ["Si", 0.833, 0.4997, 0.5811], ["Si", 0.0, 0.8326, 0.5819], ["Si", 0.0, 0.3332, 0.5817], ["C", 0.1667, 0.5, 0.5666], ["C", 0.3333, 0.8333, 0.5666], ["C", 0.1667, 1.0, 0.5666], ["C", 0.3333, 0.3333, 0.5666], ["C", 0.5, 0.6667, 0.5666], ["C", 0.5, 0.1667, 0.5666], ["C", 0.6667, 0.5, 0.5666], ["C", 0.8333, 0.8333, 0.5666], ["C", 0.6667, 1.0, 0.5666], ["C", 0.8333, 0.3333, 0.5666], ["C", 0.0, 0.6667, 0.5666], ["C", 0.0, 0.1667, 0.5666], ["Si", 0.1667, 0.5, 0.5224], ["Si", 0.3333, 0.8333, 0.5224], ["Si", 0.1667, 1.0, 0.5224], ["Si", 0.3333, 0.3333, 0.5224], ["Si", 0.5, 0.6667, 0.5224], ["Si", 0.5, 0.1667, 0.5224], ["Si", 0.6667, 0.5, 0.5224], ["Si", 0.8333, 0.8333, 0.5224], ["Si", 0.6667, 1.0, 0.5224], ["Si", 0.8333, 0.3333, 0.5224], ["Si", 0.0, 0.6667, 0.5224], ["Si", 0.0, 0.1667, 0.5224], ["C", 0.1667, 0.6667, 0.5077], ["C", 0.3333, 0.0, 0.5077], ["C", 0.1667, 0.1667, 0.5077], ["C", 0.3333, 0.5, 0.5077], ["C", 0.5, 0.8333, 0.5077], ["C", 0.5, 0.3333, 0.5077], ["C", 0.6667, 0.6667, 0.5077], ["C", 0.8333, 0.0, 0.5077], ["C", 0.6667, 0.1667, 0.5077], ["C", 0.8333, 0.5, 0.5077], ["C", 0.0, 0.8333, 0.5077], ["C", 0.0, 0.3333, 0.5077], ["Si", 0.1667, 0.6667, 0.4636], ["Si", 0.3333, 0.0, 0.4636], ["Si", 0.1667, 0.1667, 0.4636], ["Si", 0.3333, 0.5, 0.4636], ["Si", 0.5, 0.8333, 0.4636], ["Si", 0.5, 0.3333, 0.4636], ["Si", 0.6667, 0.6667, 0.4636], ["Si", 0.8333, 0.0, 0.4636], ["Si", 0.6667, 0.1667, 0.4636], ["Si", 0.8333, 0.5, 0.4636], ["Si", 0.0, 0.8333, 0.4636], ["Si", 0.0, 0.3333, 0.4636], ["C", 1.0, 0.5, 0.449], ["C", 0.1667, 0.8333, 0.449], ["C", 0.0, 0.0, 0.449], ["C", 0.1667, 0.3333, 0.449], ["C", 0.3333, 0.6667, 0.449], ["C", 0.3333, 0.1667, 0.449], ["C", 0.5, 0.5, 0.449], ["C", 0.6667, 0.8333, 0.449], ["C", 0.5, 1.0, 0.449], ["C", 0.6667, 0.3333, 0.449], ["C", 0.8333, 0.6667, 0.449], ["C", 0.8333, 0.1667, 0.449], ["Si", 1.0, 0.5, 0.4048], ["Si", 0.1667, 0.8333, 0.4048], ["Si", 0.0, 0.0, 0.4048], ["Si", 0.1667, 0.3333, 0.4048], ["Si", 0.3333, 0.6667, 0.4048], ["Si", 0.3333, 0.1667, 0.4048], ["Si", 0.5, 0.5, 0.4048], ["Si", 0.6667, 0.8333, 0.4048], ["Si", 0.5, 1.0, 0.4048], ["Si", 0.6667, 0.3333, 0.4048], ["Si", 0.8333, 0.6667, 0.4048], ["Si", 0.8333, 0.1667, 0.4048], ["C", 0.1667, 0.6667, 0.3901], ["C", 0.3333, 0.0, 0.3901], ["C", 0.1667, 0.1667, 0.3901], ["C", 0.3333, 0.5, 0.3901], ["C", 0.5, 0.8333, 0.3901], ["C", 0.5, 0.3333, 0.3901], ["C", 0.6667, 0.6667, 0.3901], ["C", 0.8333, 0.0, 0.3901], ["C", 0.6667, 0.1667, 0.3901], ["C", 0.8333, 0.5, 0.3901], ["C", 0.0, 0.8333, 0.3901], ["C", 0.0, 0.3333, 0.3901], ["H", 0.1667, 0.6667, 0.3651], ["H", 0.3333, 0.0, 0.3651], ["H", 0.1667, 0.1667, 0.3651], ["H", 0.3333, 0.5, 0.3651], ["H", 0.5, 0.8333, 0.3651], ["H", 0.5, 0.3333, 0.3651], ["H", 0.6667, 0.6667, 0.3651], ["H", 0.8333, 0.0, 0.3651], ["H", 0.6667, 0.1667, 0.3651], ["H", 0.8333, 0.5, 0.3651], ["H", 0.0, 0.8333, 0.3651], ["H", 0.0, 0.3333, 0.3651], ["Si", 0.9971, 0.5002, 0.0016], ["Si", 0.1662, 0.8324, 0.9995], ["Si", 0.9994, 0.0022, 0.0011], ["Si", 0.162, 0.3334, 0.9998], ["Si", 0.3283, 0.6651, 0.9981], ["Si", 0.3306, 0.1684, 0.9994], ["Si", 0.5012, 0.5056, 0.9994], ["Si", 0.6714, 0.8362, 0.9996], ["Si", 0.4981, 0.0027, 0.9996], ["Si", 0.6652, 0.3331, 0.9999], ["Si", 0.8306, 0.6662, 0.0007], ["Si", 0.8325, 0.166, 0.0008], ["C", 0.165, 0.6666, 0.0149], ["C", 0.3313, 0.0005, 0.0143], ["C", 0.165, 0.1689, 0.0148], ["C", 0.3314, 0.5002, 0.0135], ["C", 0.4994, 0.8334, 0.0122], ["C", 0.4996, 0.3363, 0.0136], ["C", 0.6665, 0.6689, 0.0151], ["C", 0.8331, 0.0015, 0.0154], ["C", 0.6659, 0.1669, 0.0147], ["C", 0.8311, 0.5003, 0.015], ["C", 0.9994, 0.8337, 0.0138], ["C", 0.9975, 0.3337, 0.0151], ["Si", 0.1667, 0.6668, 0.0587], ["Si", 0.3328, 0.9999, 0.0584], ["Si", 0.1664, 0.1673, 0.0587], ["Si", 0.3329, 0.4998, 0.0582], ["Si", 0.4997, 0.833, 0.0578], ["Si", 0.5, 0.334, 0.0582], ["Si", 0.6665, 0.6669, 0.0589], ["Si", 0.8331, 0.0002, 0.0591], ["Si", 0.6665, 0.1666, 0.0587], ["Si", 0.8326, 0.4999, 0.059], ["Si", 0.0001, 0.8333, 0.0585], ["Si", 0.9995, 0.3331, 0.059], ["C", 0.1667, 0.5, 0.0734], ["C", 0.3333, 0.8333, 0.0734], ["C", 0.1667, 1.0, 0.0734], ["C", 0.3333, 0.3333, 0.0734], ["C", 0.5, 0.6667, 0.0734], ["C", 0.5, 0.1667, 0.0734], ["C", 0.6667, 0.5, 0.0734], ["C", 0.8333, 0.8333, 0.0734], ["C", 0.6667, 1.0, 0.0734], ["C", 0.8333, 0.3333, 0.0734], ["C", 0.0, 0.6667, 0.0734], ["C", 0.0, 0.1667, 0.0734], ["Si", 0.1667, 0.5, 0.1176], ["Si", 0.3333, 0.8333, 0.1176], ["Si", 0.1667, 1.0, 0.1176], ["Si", 0.3333, 0.3333, 0.1176], ["Si", 0.5, 0.6667, 0.1176], ["Si", 0.5, 0.1667, 0.1176], ["Si", 0.6667, 0.5, 0.1176], ["Si", 0.8333, 0.8333, 0.1176], ["Si", 0.6667, 1.0, 0.1176], ["Si", 0.8333, 0.3333, 0.1176], ["Si", 0.0, 0.6667, 0.1176], ["Si", 0.0, 0.1667, 0.1176], ["C", 0.1667, 0.6667, 0.1323], ["C", 0.3333, 0.0, 0.1323], ["C", 0.1667, 0.1667, 0.1323], ["C", 0.3333, 0.5, 0.1323], ["C", 0.5, 0.8333, 0.1323], ["C", 0.5, 0.3333, 0.1323], ["C", 0.6667, 0.6667, 0.1323], ["C", 0.8333, 0.0, 0.1323], ["C", 0.6667, 0.1667, 0.1323], ["C", 0.8333, 0.5, 0.1323], ["C", 0.0, 0.8333, 0.1323], ["C", 0.0, 0.3333, 0.1323], ["Si", 0.1667, 0.6667, 0.1764], ["Si", 0.3333, 0.0, 0.1764], ["Si", 0.1667, 0.1667, 0.1764], ["Si", 0.3333, 0.5, 0.1764], ["Si", 0.5, 0.8333, 0.1764], ["Si", 0.5, 0.3333, 0.1764], ["Si", 0.6667, 0.6667, 0.1764], ["Si", 0.8333, 0.0, 0.1764], ["Si", 0.6667, 0.1667, 0.1764], ["Si", 0.8333, 0.5, 0.1764], ["Si", 0.0, 0.8333, 0.1764], ["Si", 0.0, 0.3333, 0.1764], ["C", 1.0, 0.5, 0.191], ["C", 0.1667, 0.8333, 0.191], ["C", 0.0, 0.0, 0.191], ["C", 0.1667, 0.3333, 0.191], ["C", 0.3333, 0.6667, 0.191], ["C", 0.3333, 0.1667, 0.191], ["C", 0.5, 0.5, 0.191], ["C", 0.6667, 0.8333, 0.191], ["C", 0.5, 1.0, 0.191], ["C", 0.6667, 0.3333, 0.191], ["C", 0.8333, 0.6667, 0.191], ["C", 0.8333, 0.1667, 0.191], ["Si", 1.0, 0.5, 0.2352], ["Si", 0.1667, 0.8333, 0.2352], ["Si", 0.0, 0.0, 0.2352], ["Si", 0.1667, 0.3333, 0.2352], ["Si", 0.3333, 0.6667, 0.2352], ["Si", 0.3333, 0.1667, 0.2352], ["Si", 0.5, 0.5, 0.2352], ["Si", 0.6667, 0.8333, 0.2352], ["Si", 0.5, 1.0, 0.2352], ["Si", 0.6667, 0.3333, 0.2352], ["Si", 0.8333, 0.6667, 0.2352], ["Si", 0.8333, 0.1667, 0.2352], ["C", 0.1667, 0.6667, 0.2499], ["C", 0.3333, 0.0, 0.2499], ["C", 0.1667, 0.1667, 0.2499], ["C", 0.3333, 0.5, 0.2499], ["C", 0.5, 0.8333, 0.2499], ["C", 0.5, 0.3333, 0.2499], ["C", 0.6667, 0.6667, 0.2499], ["C", 0.8333, 0.0, 0.2499], ["C", 0.6667, 0.1667, 0.2499], ["C", 0.8333, 0.5, 0.2499], ["C", 0.0, 0.8333, 0.2499], ["C", 0.0, 0.3333, 0.2499], ["H", 0.1667, 0.6667, 0.2749], ["H", 0.3333, 0.0, 0.2749], ["H", 0.1667, 0.1667, 0.2749], ["H", 0.3333, 0.5, 0.2749], ["H", 0.5, 0.8333, 0.2749], ["H", 0.5, 0.3333, 0.2749], ["H", 0.6667, 0.6667, 0.2749], ["H", 0.8333, 0.0, 0.2749], ["H", 0.6667, 0.1667, 0.2749], ["H", 0.8333, 0.5, 0.2749], ["H", 0.0, 0.8333, 0.2749], ["H", 0.0, 0.3333, 0.2749], ["Ti", 0.2866, 0.3609, 0.8253], ["O", 0.6448, 0.3423, 0.8527], ["Ti", 0.5463, 0.1195, 0.7777], ["O", 0.3209, 0.1692, 0.9623], ["O", 0.8104, 0.6377, 0.6788], ["O", 0.6854, 0.5381, 0.9118], ["Ti", 0.6376, 0.8673, 0.8856], ["O", 0.8119, 0.9396, 0.7957], ["O", 0.3233, 0.172, 0.841], ["O", 0.1527, 0.6727, 0.7873], ["O", 0.2944, 0.8492, 0.737], ["O", 0.9775, 0.6267, 0.736], ["O", 0.9597, 0.1952, 0.9078], ["O", 0.7304, 0.1643, 0.8095], ["O", 0.1683, 0.8216, 0.961], ["Ti", 0.8418, 0.9977, 0.7094], ["O", 0.6795, 0.013, 0.9127], ["O", 0.8249, 0.6116, 0.7876], ["O", 0.2796, 0.5215, 0.8151], ["O", 0.6888, 0.3293, 0.6786], ["Ti", 0.309, 0.5019, 0.7072], ["O", 0.2722, 0.792, 0.9026], ["O", 0.8158, 0.3364, 0.7285], ["O", 0.9946, 0.0069, 0.9627], ["O", 0.4353, 0.3889, 0.7873], ["Ti", 0.8304, 0.7999, 0.7761], ["O", 0.3672, 0.0913, 0.7859], ["La", 0.265, 0.0239, 0.9207], ["O", 0.6524, 0.325, 0.7798], ["O", 0.2277, 0.058, 0.7311], ["La", 0.193, 0.6556, 0.8497], ["O", 0.526, 0.6872, 0.9071], ["O", 0.0285, 0.9719, 0.8405], ["O", 0.6786, 0.5184, 0.7307], ["O", 0.8162, 0.6532, 0.9621], ["O", 0.4313, 0.4465, 0.8549], ["Ti", 0.47, 0.3007, 0.8657], ["O", 0.5018, 0.0232, 0.6792], ["Ti", 0.6838, 0.1683, 0.7076], ["O", 0.6319, 0.6706, 0.7813], ["O", 0.7033, 0.8432, 0.9615], ["O", 0.8068, 0.8231, 0.7326], ["O", 0.0027, 0.0175, 0.6776], ["O", 0.4931, 0.6351, 0.7267], ["O", 0.1845, 0.3297, 0.6781], ["O", 0.2241, 0.8753, 0.836], ["O", 0.8152, 0.1401, 0.678], ["O", 0.9862, 0.6341, 0.9135], ["Ti", 0.0054, 0.0887, 0.8668], ["O", 0.7152, 0.0376, 0.7296], ["O", 0.1967, 0.8551, 0.6788], ["Ti", 0.9934, 0.3419, 0.9348], ["O", 0.1239, 0.2728, 0.8523], ["O", 0.0526, 0.8794, 0.781], ["Ti", 0.852, 0.5027, 0.7051], ["O", 0.3186, 0.6373, 0.6782], ["Ti", 0.1713, 0.6764, 0.9329], ["Ti", 0.6501, 0.6513, 0.7059], ["O", 0.1331, 0.4891, 0.9105], ["La", 0.9218, 0.4383, 0.7821], ["O", 0.5018, 0.0221, 0.9614], ["La", 0.8069, 0.2763, 0.8623], ["Ti", 0.3064, 0.2217, 0.7656], ["La", 0.3328, 0.4391, 0.9199], ["O", 0.5465, 0.8476, 0.8477], ["Ti", 0.6854, 0.9769, 0.8166], ["O", 0.8214, 0.3384, 0.9167], ["O", 0.5069, 0.5165, 0.6776], ["Ti", 0.1868, 0.9995, 0.8186], ["O", 0.838, 0.1636, 0.9616], ["O", 0.695, 0.8272, 0.679], ["O", 0.3693, 0.2663, 0.9027], ["O", 0.9897, 0.496, 0.9628], ["O", 0.3166, 0.1471, 0.6778], ["O", 0.0068, 0.1237, 0.7287], ["Ti", 0.8839, 0.0153, 0.9318], ["O", 0.3012, 0.3235, 0.7291], ["Ti", 0.6389, 0.495, 0.7739], ["Ti", 0.1682, 0.1635, 0.7047], ["O", 0.2131, 0.5195, 0.7378], ["Ti", 0.6683, 0.6807, 0.9329], ["Ti", 0.122, 0.7749, 0.7587], ["Ti", 0.3321, 0.9867, 0.7064], ["O", 0.3057, 0.6553, 0.9601], ["O", 0.521, 0.1225, 0.734], ["O", 0.529, 0.9352, 0.7878], ["O", 0.5125, 0.5345, 0.9611], ["O", 0.143, 0.336, 0.9612], ["O", 0.8066, 0.0297, 0.8569], ["La", 0.3956, 0.6835, 0.772], ["O", 0.6754, 0.331, 0.9615], ["O", 0.9772, 0.4673, 0.8347], ["O", 0.7914, 0.8456, 0.9059], ["Ti", 0.822, 0.5136, 0.9325], ["O", 0.5298, 0.1479, 0.9031], ["Ti", 0.6374, 0.155, 0.9338], ["O", 0.0514, 0.0334, 0.9039], ["O", 0.1742, 0.1913, 0.793], ["O", 0.9858, 0.5098, 0.6779]]}, "definitions": "The barrier for holes is the channel's valence edge less the insulator's, and that for electrons is the insulator's conduction edge less the channel's. By our own rule, the glass's valence edge passes over one filled level for every 20 anions, which in oxides usually puts it 0.2 to 0.7 eV under the highest, and with nitrogen can put it further. Its conduction edge passes over up to as many empty levels that are spread over fewer than ten atoms.", "run_times": ["r²SCAN and HSE06 on the channel's crystal (8 atoms): 8 s on 16 vCPUs (Intel Xeon).", "melt, quench and vibrations of the glass with PET-MAD, 6 runs (116 atoms): 938 to 2,749 s each on 4 vCPUs (AMD EPYC, Intel Xeon).", "r²SCAN relaxation of the glass in the DFT code, 6 runs (116 atoms): 180 to 1,814 s each on 16 vCPUs (AMD EPYC, Intel Xeon).", "levels of the glass in the DFT code, once with HSE06 and twice with dielectric-dependent PBE0, 6 runs (116 atoms): 400 to 1,444 s each on 16 vCPUs (AMD EPYC, Intel Xeon).", "melt and quench of the insulator on the channel with PET-MAD, 10 runs (267 atoms): 861 to 1,700 s each on 16 vCPUs (AMD EPYC, Intel Xeon).", "r²SCAN relaxation of the stack in the DFT code, 10 runs (363 atoms): 180 to 824 s each on 16 vCPUs (AMD EPYC, Intel Xeon)."]}